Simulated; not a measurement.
{"formula": "KNa2O(OH)", "space_group": "I4mm", "property": "point defect", "of": {"defect": "Eu on Na's site"}, "method": {"name": "r²SCAN supercell at one k-point, searched from several starting structures in PBEsol, corrected for its size, and set against HSE06's band edges", "program": "VASP 6.6.1, with our DFT code for the band edges and the permittivity, and pydefect 0.10.1 for the correction", "known_error": "Levels of a 4f shell weren't checked against measurement, but in r²SCAN Eu's lay 1.1 and 2.9 eV nearer the valence band, in two crystals, than an empirical model of spectra puts them; formation energies were 0.5 eV off for Schottky and Frenkel pairs, nearly all in halides, and a like calculation of neutral oxygen vacancies was 0.8 eV off."}, "notes": ["Charges from +4 to 0 were calculated, in a supercell of 54 atoms whose images lie 9.8 Å apart. There, at one mean-value k-point, away from Γ, VASP relaxed 15 defect structures with PBEsol, and then, with r²SCAN, the best at each charge that the defect held. A relaxation stops, often at its first step in the second functional, once it is predicted to gain under 4 meV more in the first or 8 meV in the second, and that gain is counted. One that runs out of steps may have up to 50 meV left. The size correction (after Kumagai and Oba) uses a static permittivity of 8.2 to 14.2 by axis.", "Each charge's spin was set by Hund's rule. Only the nearest neighbours are listed, so longer bonds may be left out.", "The remaining notes are on the crystal's structure and ground state.", "The gap in r²SCAN is typically 20 to 30% too narrow, by our tests."], "caution": "Some of these results are doubtful; see the notes after them.", "values": {"stable_charges": null, "transition_levels": null, "formation_energy_with_fermi_level_at_valence_band_top_eV": null, "formation_energy_with_fermi_level_in_mid_gap_eV": null}, "structure": {"cell": {"a": 3.901, "c": 10.448}, "sites": [["K", "2a", 0, 0, 0], ["Na", "4b", 0, 0.5, 0.2416], ["O", "2a", 0, 0, 0.364], ["O", "2a", 0, 0, 0.6302], ["H", "2a", 0, 0, 0.4601]], "relaxed_in": "r²SCAN", "starting_structure": "a calculated one, made by putting other elements into a structure from the Materials Project or the Crystallography Open Database and relaxing it with the learned potential PET-OMat"}, "ground_state": {"method": "r²SCAN", "program": "our DFT code", "energy_above_hull_meV_per_atom": 41, "magnetic_order": "none"}, "notes_on_the_results": {"notes": ["The band edges are HSE06's, by our DFT code, 3.8 eV apart. Aligned by the mean electrostatic potential, HSE06's valence-band top lies 0.73 eV below r²SCAN's, and its conduction-band bottom 0.13 eV above r²SCAN's, whose gap is 2.98 eV with the supercell's settings. Unless it is said below, a deep level stays put while those edges move, so its depth changes by that edge's shift.", "The defect's levels aren't settled, since at a charge of +4 a run didn't finish or didn't settle.", "The study goes on without counting those runs of the defect, so none of the numbers below is settled. That leaves no calculated state at a charge of +4, though one there may be stable. It may lie far lower, so any formation energy below may be far too high, and any charge beyond those that were calculated is a guess. As the Fermi level rises through the gap, the defect's charge goes from +2 to +1, then 0. (+2/+1) lies 2.16 eV above the valence-band top and 1.69 eV below the conduction-band bottom. (+1/0) isn't settled: at a charge of 0, a further electron may well be held like the one before it, but this method can't show by how much. It isn't known whether the defect can turn negative.", "At a charge of +2, with six unpaired electrons and 96% of the atoms' spin on one Eu, it has 4 O at 2.19 Å and 4 Na at 2.92 Å, where Na had 4 O at 2.27 to 2.33 Å and 4 Na at 2.76 Å, and lies 0.3 Å off the site, and 2 H atoms have moved 0.8 Å away from the defect's site. At a charge of +1, with seven unpaired electrons and 96% of the atoms' spin on one Eu, it has 4 O at 2.30 Å and 4 Na at 2.87 Å, where Na had 4 O at 2.27 to 2.33 Å and 4 Na at 2.76 Å, and 2 H atoms have moved 0.8 Å away from the defect's site.", "Formation energy, not settled: 0.56 eV with the Fermi level in mid-gap (−3.29 eV at the valence-band top and 2.67 eV or less at the conduction-band bottom), under the conditions of growth that favour the defect most, with chemical potentials, counted from the elements at 0 K, of −3.02 eV for Eu and −0.23 eV for Na, in equilibrium with H₂ gas at 1000 K and 1 bar, elemental K, solid Na₂O from the Materials Project, solid KOH from the Materials Project and solid KEuO₂ from the Materials Project. Where the energy is below zero, the defect would form until it had moved the Fermi level. These energies put the crystal 41 meV per atom above its competing phases of other formulas, so it is taken as level with them, which narrows the chemical potentials' range or fixes them.", "At a charge of +1 the defect can capture a hole from the valence-band top, which frees 2.16 eV. Its luminescence isn't settled, since its levels aren't, so these numbers are only for information. The atoms then move, by 2.2 amu^½ Å in mass-weighted distance, and give 0.88 eV to phonons, so the emission peaks at 1.28 eV. Of that relaxation, 0.47 eV is the correction for the cell's size, mostly for the ions' polarisation beyond it. The motion and its forces are only those within the cell. By the forces that set off that motion, the phonons' mean energy is 81 meV, and so the Huang–Rhys factor is 11. That makes the band 0.63 eV wide at half its height in the cold, and 0.66 eV at 300 K. The two states' parabolas cross 0.46 eV up, which is the classical barrier to capture without light. Any error in HSE06's gap passes into these energies.", "At a charge of +4 and +2 at least one starting structure didn't settle, or rearranged the whole cell, and is left out. Where Eu has a partly filled d or f shell, its levels are less sure, since r²SCAN misplaces such a shell. Spin–orbit coupling is left out, though it is strong in the f shell of Eu.", "These further numbers aren't settled. A state at a charge of 0 isn't counted, since some of the charge is in a band. If it is counted, then by r²SCAN's own states, at +3, +2, +1 and 0, (+1/0) lies 1.23 eV inside the conduction band. A carrier in a wide orbital is counted from its band edge there, and moves with it from r²SCAN to HSE06. The energy of so spread an electron depends on the cell. At its one k-point, the perfect crystal's lowest empty level lies 0.80 eV above the conduction-band bottom."]}, "run_times": {"this_property": ["Our DFT code, r²SCAN single point (6 atoms, 128 k-points): 5 s on 4 vCPUs (Intel Xeon).", "Our DFT code, HSE06 single point with band energies, 2 runs (6 atoms, 147 k-points): 2.6 min (bands at 2 k-points) and 2.7 min (bands at 1 k-point) on 16 vCPUs (Intel Xeon).", "Our DFT code, r²SCAN single point with band energies (6 atoms, 243 k-points, bands at 4 k-points): 5 s on 4 vCPUs (Intel Xeon).", "Our DFT code, r²SCAN DFPT Γ-point phonons, permittivity and Born charges with their ground state (6 atoms, 128 k-points, further k-points of its own for the field's response): 17 s on 4 vCPUs (Intel Xeon).", "pydefect, finite-size charge corrections, 14 runs: 2 to 3 s each on 4 vCPUs, summing to 34 s.", "Its runs, timed or not, include those on the perfect crystal, and any on an element, but not those behind its hull of competing phases."]}}